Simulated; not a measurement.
{"formula": "SrCu2As2", "space_group": "P4/nmm", "property": "orbital make-up of the electronic states", "method": {"name": "r²SCAN, with Löwdin's projections of the states", "program": "our DFT code", "known_error": "In our tests on 61 crystals, our DFT code and VASP agreed within 0.05 eV on a centre and 1 point on a share nine times in ten, but another choice of orbitals often changes a share by 10 to 60% of itself, and typically moves a centre by 0.1 eV, or by 0.3 for an early metal's d and 0.7 for a metal's p."}, "notes": ["Our DFT code projects the states on free atoms' orbitals, made orthogonal by Löwdin's method, and our own script averages over energy, so counts and shares are approximate.", "A shell's centre is the mean energy of the middle 80% of its filled states, over all its element's atoms, and its marks are the means around their 10% and 90% points. Its count includes its share of the bonds, so a formally empty shell has one too.", "Energies are from the Fermi level, and states are counted down to −12 eV, or −17 for As 4s and As 4p. A shell may have gaps between its marks, so its centre is a mean and needn't be a level. Weight in a distant band can pull a mark far out, and the centre too.", "Densities of states are of both spins, and are converged to about 5%, except beside narrow peaks and in dips. Those at the Fermi level are averaged over about 0.1 eV, so beside a steep edge they take in its tail.", "The rest of the states lies in shells that aren't named, such as most elements' outer s, or in no orbital, as between the atoms. Most metals' empty p shells aren't projected on, so their neighbours' counts and shares take in part of that weight.", "The empty d shell of Sr is projected on for the shares, and not for the counts.", "The d shell of Sr is wide enough to take in part of the neighbours' states, so its weight at the Fermi level can be too high."], "structure": {"origin_choice": 2, "cell": {"a": 4.302, "c": 10.045}, "sites": [["Sr", "2c", 0.25, 0.25, 0.2453], ["Cu", "2a", 0.75, 0.25, 0], ["Cu", "2c", 0.25, 0.25, 0.6252], ["As", "2b", 0.75, 0.25, 0.5], ["As", "2c", 0.25, 0.25, 0.8689]], "relaxed_in": "r²SCAN", "starting_structure": "a calculated one from the Open Quantum Materials Database"}, "values": {"filled_shells": {"Cu 3d": {"electrons_per_atom": 9.7, "centre_eV": -3.11, "lower_mark_eV": -4.3, "upper_mark_eV": -1.9}, "As 4s": {"electrons_per_atom": 1.8, "centre_eV": -11.13, "lower_mark_eV": -12.6, "upper_mark_eV": -5.4}, "As 4p": {"electrons_per_atom": 4.2, "centre_eV": -3.36, "lower_mark_eV": -5.7, "upper_mark_eV": -0.7}}, "states_at_the_fermi_level_per_eV_per_atom": 0.33, "mean_states_per_eV_per_atom_in_ranges_from_the_fermi_level": {"−1.5 to 0 eV": 0.48, "−0.3 to 0 eV": 0.4, "0 to 0.3 eV": 0.28, "0 to 1.5 eV": 0.15}, "shares_at_the_fermi_level_percent": {"As 4p": 58, "Cu 3d": 24, "Sr 4d": 9, "As 4s": 3, "the rest": 5}, "states_at_the_fermi_level_per_eV_per_atom_of_its_element": {"Sr 4d": 0.15, "Cu 3d": 0.2, "As 4s": 0.027, "As 4p": 0.48}}, "ground_state": {"method": "r²SCAN", "program": "our DFT code", "energy_above_hull_meV_per_atom": 0, "magnetic_order": "none"}, "notes_on_the_results": {"notes": ["Within 1.5 eV of the Fermi level the density of states, per eV and atom and averaged over about 0.1 eV, is highest (0.62) at −1.45 eV. Within 1.5 eV of the Fermi level it is lowest (0.095) at +0.85 eV."]}, "run_times": {"this_property": ["Our DFT code, r²SCAN single point with density of states, 2 runs (10 atoms, 256 k-points, 1,575-point k-mesh for the density of states): 17 to 20 s each on 16 vCPUs (AMD EPYC).", "Of these, the runs added for the analysis of the shells (methods run: r²SCAN) used 4.5 vCPU-minutes.", "Of these, the runs added for the analysis of the Fermi level (methods run: r²SCAN) used 5.3 vCPU-minutes.", "A calculation may also rest on runs that weren't added for it."]}}